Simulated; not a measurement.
{"formula": "ZnCo2O4", "space_group": "Fd-3m", "property": "the optical frequencies, with the atoms that move in each", "method": {"name": "lattice dynamics at Γ, starting from the crystal as relaxed in rVV10", "program": "VASP 6.6.1", "run_in": "rVV10", "as_run": ["VASP calculated the vibrations at Γ from displacements in rVV10, for the relaxed crystal."], "in_general": "The harmonic frequencies at the zone centre of the primitive cell are calculated in the ground state's own method and magnetic order, for a metal or an insulator. They leave out the longitudinal shift, anharmonicity and the rest of the zone, so they can't show that a crystal is stable. Against 15 or more crystals' measurements, r²SCAN's and HSE06's highest frequency was typically 2 or 3% off, more if soft. Our DFT code gives the force constants, or VASP the forces on displaced atoms, from which our own scripts take them. The scripts impose the crystal's symmetry and the acoustic sum rule, and find the modes."}, "notes": ["VASP calculated the vibrations at Γ from displacements in rVV10, for the relaxed crystal."], "values": {"lowest_optical_vibration_at_Γ_in_cm⁻¹": 173, "highest_vibration_at_Γ_without_the_longitudinal_shift_in_cm⁻¹": 671}, "structure": {"origin_choice": 2, "cell": {"a": 8.198}, "sites": [["Zn", "8a", 0.125, 0.125, 0.125], ["Co", "16d", 0.5, 0.5, 0.5], ["O", "32e", 0.2644, 0.2644, 0.2644]], "relaxed_in": "rVV10", "starting_structure": "a calculated one from the Materials Project"}, "notes_on_the_results": {"notes": ["Optical vibrations at Γ in cm⁻¹, each with the element that has the largest share of its kinetic energy: 173 (×3, 94% Zn), 191 (×3, 64% Zn), 229 (×3, 77% Co), 351 (×2, 97% Co), 371 (×3, 84% Co), 423 (×3, 100% O), 450 (×2, 100% O), 457 (100% Co), 491 (×3, 96% O), 492 (×3, 77% O), 502 (×2, 97% O), 550 (×3, 68% O), 584 (×3, 98% O), 614 (×3, 87% O), 654 (100% O), 671 (100% O). In a polar crystal these are the transverse frequencies.", "Each element's frequency in cm⁻¹, if one of its atoms moved in every primitive cell, all in step, with the other atoms held, as a root mean square over sites and directions: Zn 203, Co 358 and O 511. The root mean square of all the frequencies at Γ, with the three acoustic ones as zero, is 438 cm⁻¹."]}, "run_times": {"this_calculation": ["VASP, rVV10 forces in one displaced cell for Γ phonons, 4 runs (14 atoms, 7×7×7 k-mesh): 5.3 to 6.7 min each on 16 vCPUs (AMD EPYC), summing to 25 min."]}}